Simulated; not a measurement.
{"formula": "CaLu2O4", "space_group": "Cmcm", "property": "large polarons", "method": {"name": "r²SCAN, by Fröhlich's model and Feynman's solution of it, from the band masses, the Born charges and the vibrations at Γ", "program": "dft", "known_error": "In our tests on six simple semiconductors and halides, the electrons' coupling lay within 20% of the value that follows from measurements in five (listed by Devreese, arXiv:cond-mat/0004497) and was half of it in CuCl (whose measured phonon we took from memory), and holes, edges of d or f bands and compounds of Pb, Bi or Po weren't tested."}, "notes": ["r²SCAN puts lutetium's filled 4f level too high, which may make the holes too heavy. In our tests on 66 wide-gap oxides of Lu, their conductivity mass in r²SCAN was typically 1.5 times that on HSE06's bands, and in 20 it was over twice that.", "Masses are in electron masses, at the polar phonons' energy from each band edge, and α is the Fröhlich coupling. The model leaves out short-range forces, which can trap a carrier whatever its α.", "Here k is in the reciprocal vectors of the cell that is given.", "The remaining notes are on the crystal's structure and ground state.", "The gap in r²SCAN is typically 20 to 30% too narrow, by our tests."], "caution": "Some of these results are doubtful; see the notes after them.", "values": {"electron_frohlich_coupling": 2.75, "electron_polaron_binding_meV": 175, "electron_polaron_mass_m_e": 1.3, "hole_frohlich_coupling": 4.66, "hole_polaron_binding_meV": 323, "hole_polaron_mass_m_e": null, "mean_longitudinal_polar_phonon_meV": 62}, "structure": {"cell": {"a": 3.231, "b": 10.742, "c": 10.746}, "sites": [["Ca", "4c", 0, 0.1129, 0.25], ["Lu", "8f", 0, 0.3675, 0.074], ["O", "4a", 0, 0, 0], ["O", "4c", 0, 0.4622, 0.25], ["O", "8f", 0, 0.267, 0.6127]], "relaxed_in": "r²SCAN", "starting_structure": "a guess, made by putting other elements into a known structure and scaling its cell"}, "ground_state": {"method": "r²SCAN", "program": "dft", "energy_above_hull_meV_per_atom": 44, "magnetic_order": "none"}, "notes_on_the_results": {"notes": ["ε∞ is 3.96 and ε₀ is 20.4, and 1/ε∞ − 1/ε₀, as a mean over directions, is 0.203. The longitudinal polar modes that screen most lie between 54 and 77 meV.", "Electrons, at the zone-boundary point k = (0, 1, 0): the conductivity mass is 0.71, and α uses ⟨√m⟩² = 0.77. Summed over the polar modes, α is 2.75, and with a mean phonon of 62 meV the length √(ħ/2mω) is 9.0 Å. The polaron is bound by 175 meV, and its mass is 1.3. By direction and band, the masses run from about 0.44 to 1.5 or more, so one mass stands for them only roughly.", "Holes, at Γ: the conductivity mass is 1.7, and α uses ⟨√m⟩² = 2.5. Summed over the polar modes, α is 4.66, and with a mean phonon of 65 meV the length √(ħ/2mω) is 4.8 Å. The polaron is bound by 323 meV, and its mass is 64. With the band's anisotropy, the coupling is taken to add to the polaron's mass as α = 8.22 would in a round band. By direction and band, the masses run from about 0.55 to 9.0 or more, so one mass stands for them only roughly. The polaron's mass counts as no value, since at so strong a coupling it rises steeply with any error in α, and the carrier may trap itself.", "The remaining notes are on the crystal's structure and ground state.", "Another structure of this formula, a measured one (COD 2002246) in space group Pnma, lies 12 meV per atom below the crystal."]}, "run_times": {"this_property": ["r²SCAN DFPT Γ-point phonons, permittivity and Born charges with their ground state (14 atoms, 80 k-points, further k-points of its own for the field's response): 24 s on 16 vCPUs (AMD EPYC).", "r²SCAN single point with band energies, 2 runs (14 atoms, 80 k-points, bands at 56 k-points): 40 to 45 s each on 4 vCPUs (Intel Xeon).", "Together these used 12 vCPU-minutes."]}}